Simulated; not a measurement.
{"material": "amorphous SiO₂/largely crystalline HfO₂ with an oxide layer of 50% B and 50% Zr", "family": "dipole layers between amorphous silica and largely crystalline hafnia", "design": {"dopant": "B", "codopant": "Zr", "share": 50}, "added_cations_1e14_per_cm2": {"B": 3.63, "Zr": 3.63}, "method": "Learned potentials made this structure. NEP89 quenched the two films, and PET-MAD relaxed them, and then, with every mass set to 25 u, melted the middle of the stack at 5000 K, held it at 3200 K for 4.5 ps, cooled it to 1400 K in 9 ps and then to 100 K, and relaxed it. r²SCAN at 500 eV (PAW, Γ point, dipole correction) then relaxed it for up to 12 steps, towards 0.12 eV/Å. Atoms tagged 0 stayed where the potentials put them, and those tagged 2 moved as one body. The undoped stacks' and crystalline oxides' values were calculated beforehand in the DFT code, with the same PAW files. A threshold shift is the vacuum step of a blank, which is the same stack with a layer of HfO₂, less this stack's.", "check_against_measurements": "This method missed its check: for six elements, differences between mean shifts were 0.32 V off, where 0.25 was allowed and predicting no change gives 0.44. That supports a large change's direction, and not its size. The other quantities are unchecked. No measured shift was compared for B. No measured shift was compared for Zr.", "limits": "There is no silicon channel, gate metal or fixed charge, and the layer was put at the interface by hand. The potentials have no explicit long-range electrostatics. PET-MAD's energies favour large dipoles more than r²SCAN's do, so it probably exaggerates differences between layers. The slab's free faces can set its gap. The melt's height is fixed by an assumed volume for each oxide, which the added thickness mostly repeats.", "note": "This is one small glass. Its step scatters from glass to glass by 0.6 to 1.2 V, depending on the layer, so only the mean of many is a prediction. A state's shares are as the DFT code divides it among the atoms, and another division would give other shares.", "zero_of_the_shifts": "The blank only adds HfO₂ to HfO₂, which should shift nothing, yet its vacuum step lies 0.26 ± 0.05 V from that of the stack with no layer, for an unknown cause. So the zero of these shifts is unsure by about that much, and those from the blank were mostly more negative than the measured ones. This layer's mean shift is negative from the blank and positive from the stack with no layer, so the calculation doesn't show which way it moves a threshold.", "threshold_shift_of_all_cells_V": {"mean": -0.126, "standard_error": 0.064, "cells": 127, "mean_from_the_stack_with_no_layer": 0.138}, "r2SCAN": {"vacuum_step_hafnia_less_silica_eV": 1.345, "slab_gap_eV": 3.874, "highest_filled_state_shares": {"Si": 0.0, "O": 0.95, "Hf": 0.05, "B": 0.0, "Zr": 0.0}, "lowest_empty_state_shares": {"Si": 0.01, "O": 0.35, "Hf": 0.18, "B": 0.0, "Zr": 0.45}, "threshold_shift_V": -1.741, "largest_force_left_eV_per_angstrom": 0.088, "dopants": {"B": {"effective_coordination_number": 3.22, "oxygen_bond_angstrom": 1.399, "share_of_its_oxygens_on_Si": 0.38, "share_of_its_oxygens_on_Hf": 0.62}, "Zr": {"effective_coordination_number": 6.1, "oxygen_bond_angstrom": 2.127, "share_of_its_oxygens_on_Si": 0.24, "share_of_its_oxygens_on_Hf": 0.81}}, "Si_O_Si_bridges": 41, "oxygens_on_one_Si": 14, "O_O_bonds": 0}, "structure_from_the_learned_potentials": {"cell_angstrom": [10.5, 10.5, 30.0], "elements": "Si O O Si Si Si Si O O Si Si O Si O O O O O O Si O O Si O O O O Si O Si O Si O O O O O O Si O O O Si O Si O Si Si O Si O Si Si O O Si O O O O O O O Si O Si O O O O O O O O O O Hf O O O O O O Hf Hf O Hf Hf Hf Hf O Hf O O Hf Hf Hf O O O O O O Hf Hf O O O O O O O Hf O O Hf O O O O O Hf O Hf O O O O O O O Hf O Hf O Hf Hf O O O Hf O Hf Hf B O O O B Zr B O Zr O O O O O O O B O Zr O O Zr", "tags": "1110011111001010100011011001101010001010101110000111001010011011011101011112112112111111121112112111212211211121221112212111221212211211211122111111111111111111111111", "positions_angstrom": [[10.126, 0.281, 13.709], [4.25, 4.476, 10.832], [1.952, 0.03, 11.263], [3.596, 3.694, 6.723], [5.059, 10.08, 8.542], [7.714, 4.151, 12.145], [4.019, 2.547, 16.176], [7.959, 8.104, 12.059], [3.128, 8.55, 17.218], [0.615, 9.719, 10.985], [6.963, 6.134, 8.31], [6.933, 4.547, 8.6], [9.378, 7.974, 12.868], [4.485, 0.013, 5.332], [6.184, 4.045, 12.603], [4.47, 0.942, 7.846], [0.939, 0.444, 14.611], [0.477, 1.61, 7.989], [4.698, 9.013, 7.395], [1.615, 8.083, 7.181], [1.954, 5.472, 14.546], [10.133, 5.701, 9.471], [4.222, 6.594, 6.675], [0.113, 3.785, 11.415], [7.999, 3.33, 10.809], [10.227, 4.294, 7.332], [6.672, 10.283, 8.709], [3.518, 0.488, 11.057], [0.867, 3.219, 13.898], [5.058, 1.201, 6.329], [8.78, 3.613, 13.232], [3.952, 9.093, 5.931], [10.156, 10.389, 9.878], [4.401, 7.62, 5.395], [2.312, 8.982, 5.972], [0.42, 6.954, 7.109], [1.047, 8.194, 10.654], [8.428, 6.353, 7.607], [4.262, 3.21, 9.792], [5.656, 6.439, 7.418], [10.442, 6.894, 12.293], [4.059, 3.789, 8.27], [4.705, 0.632, 14.067], [3.379, 1.99, 10.425], [7.159, 3.202, 9.455], [4.502, 2.638, 5.878], [7.608, 0.792, 7.81], [0.862, 3.185, 7.807], [8.03, 2.126, 8.682], [7.096, 6.886, 11.326], [10.223, 9.487, 12.501], [0.699, 4.766, 10.299], [9.959, 5.845, 7.848], [2.048, 3.235, 6.706], [9.415, 7.797, 14.451], [10.395, 0.1, 8.243], [6.963, 7.01, 9.71], [1.39, 3.783, 9.233], [3.802, 5.15, 6.074], [4.298, 9.994, 9.987], [4.185, 0.368, 12.519], [8.996, 0.065, 7.381], [8.448, 4.093, 17.977], [4.949, 5.036, 12.192], [0.916, 9.347, 7.982], [10.264, 3.03, 12.776], [5.742, 2.559, 9.821], [8.845, 10.471, 14.636], [6.688, 1.162, 6.494], [1.634, 5.912, 10.978], [2.917, 7.122, 7.59], [8.065, 5.674, 11.778], [3.834, 2.509, 20.53], [1.471, 3.49, 19.934], [5.875, 4.836, 17.616], [6.724, 0.313, 24.668], [7.638, 5.634, 16.865], [4.037, 6.859, 15.946], [8.653, 6.09, 23.028], [3.872, 5.182, 19.721], [0.234, 8.992, 19.579], [9.918, 4.049, 22.286], [9.12, 5.048, 15.366], [9.469, 7.534, 18.98], [1.93, 9.987, 16.288], [4.764, 7.128, 18.458], [2.569, 1.744, 19.135], [3.844, 5.296, 17.657], [0.164, 2.398, 21.444], [5.251, 5.89, 23.537], [5.308, 9.604, 18.421], [5.611, 2.336, 21.569], [2.418, 10.45, 18.241], [3.564, 9.481, 23.496], [6.86, 10.08, 19.78], [10.334, 5.969, 21.76], [7.59, 7.668, 22.322], [6.359, 3.98, 20.085], [3.586, 3.145, 17.812], [0.644, 4.325, 16.773], [6.636, 4.891, 24.511], [2.077, 6.35, 17.19], [0.356, 7.591, 22.792], [5.484, 9.932, 23.477], [3.552, 8.936, 19.307], [6.507, 8.331, 20.661], [7.397, 2.756, 22.578], [6.22, 6.112, 21.793], [9.13, 7.579, 20.973], [3.185, 7.882, 20.955], [1.975, 2.553, 22.412], [10.334, 5.711, 19.652], [2.728, 0.625, 22.24], [6.049, 7.96, 23.648], [8.335, 9.139, 18.251], [9.866, 0.424, 18.714], [1.045, 0.882, 20.323], [6.369, 0.345, 21.86], [4.609, 4.177, 22.514], [8.743, 10.442, 20.343], [3.497, 6.621, 24.04], [2.986, 4.22, 21.331], [6.855, 9.917, 16.168], [6.759, 2.912, 18.39], [8.532, 9.347, 22.939], [9.876, 0.881, 22.383], [9.522, 7.008, 16.991], [8.888, 2.477, 24.617], [10.459, 9.892, 16.906], [1.824, 5.716, 22.005], [4.444, 1.367, 23.064], [10.332, 3.873, 18.664], [5.563, 2.076, 16.73], [8.166, 1.006, 23.498], [3.564, 0.065, 20.493], [10.177, 9.416, 21.647], [8.29, 4.132, 23.713], [9.45, 2.473, 19.801], [8.072, 1.327, 17.699], [3.589, 4.186, 15.688], [2.447, 7.749, 22.795], [1.442, 9.68, 22.544], [7.347, 1.386, 15.656], [5.925, 5.996, 19.813], [3.192, 4.937, 14.533], [6.942, 7.408, 16.148], [5.616, 6.526, 11.916], [4.2, 9.943, 15.155], [2.765, 7.389, 16.399], [0.877, 2.578, 15.8], [8.622, 3.752, 15.276], [9.292, 2.515, 15.448], [8.591, 8.898, 16.158], [6.305, 0.856, 14.055], [1.704, 7.979, 15.52], [7.289, 3.638, 15.578], [6.183, 1.509, 19.7], [7.623, 6.472, 18.793], [9.998, 1.436, 12.583], [4.162, 2.076, 14.566], [0.897, 7.01, 11.317], [2.602, 1.555, 16.276], [5.266, 8.582, 16.604], [0.56, 1.985, 17.848], [3.963, 5.067, 13.429], [0.516, 6.171, 15.684]]}, "structure_after_r2SCAN": {"cell_angstrom": [10.5, 10.5, 30.0], "elements": "Si O O Si Si Si Si O O Si Si O Si O O O O O O Si O O Si O O O O Si O Si O Si O O O O O O Si O O O Si O Si O Si Si O Si O Si Si O O Si O O O O O O O Si O Si O O O O O O O O O O Hf O O O O O O Hf Hf O Hf Hf Hf Hf O Hf O O Hf Hf Hf O O O O O O Hf Hf O O O O O O O Hf O O Hf O O O O O Hf O Hf O O O O O O O Hf O Hf O Hf Hf O O O Hf O Hf Hf B O O O B Zr B O Zr O O O O O O O B O Zr O O Zr", "tags": "1110011111001010100011011001101010001010101110000111001010011011011101011112112112111111121112112111212211211121221112212111221212211211211122111111111111111111111111", "positions_angstrom": [[10.069, 0.434, 13.62], [4.263, 4.537, 10.785], [1.934, 0.125, 11.215], [3.596, 3.694, 6.723], [5.059, 10.08, 8.542], [7.66, 4.243, 12.123], [3.906, 2.795, 16.047], [7.953, 8.196, 11.963], [3.029, 8.82, 17.088], [0.624, 9.779, 10.968], [6.963, 6.134, 8.31], [6.933, 4.547, 8.6], [9.362, 8.09, 12.79], [4.485, 0.013, 5.332], [6.134, 4.194, 12.601], [4.47, 0.942, 7.846], [0.887, 0.603, 14.489], [0.477, 1.61, 7.989], [4.698, 9.013, 7.395], [1.615, 8.083, 7.181], [1.81, 5.722, 14.386], [10.154, 5.75, 9.451], [4.222, 6.594, 6.675], [0.054, 3.89, 11.356], [7.943, 3.36, 10.823], [10.227, 4.294, 7.332], [6.672, 10.283, 8.709], [3.498, 0.56, 11.009], [0.835, 3.364, 13.808], [5.058, 1.201, 6.329], [8.743, 3.73, 13.185], [3.952, 9.093, 5.931], [10.137, 10.403, 9.858], [4.401, 7.62, 5.395], [2.312, 8.982, 5.972], [0.42, 6.954, 7.109], [1.102, 8.27, 10.64], [8.428, 6.353, 7.607], [4.269, 3.248, 9.79], [5.656, 6.439, 7.418], [10.416, 6.996, 12.222], [4.059, 3.789, 8.27], [4.641, 0.878, 13.988], [3.344, 2.044, 10.35], [7.15, 3.2, 9.458], [4.502, 2.638, 5.878], [7.608, 0.792, 7.81], [0.862, 3.185, 7.807], [8.03, 2.126, 8.682], [7.078, 6.974, 11.273], [10.203, 9.595, 12.438], [0.723, 4.822, 10.272], [9.959, 5.845, 7.848], [2.048, 3.235, 6.706], [9.368, 7.972, 14.369], [10.395, 0.1, 8.243], [6.949, 7.069, 9.654], [1.39, 3.783, 9.233], [3.802, 5.15, 6.074], [4.274, 10.024, 9.969], [4.177, 0.519, 12.448], [8.996, 0.065, 7.381], [8.311, 4.381, 17.852], [4.904, 5.168, 12.15], [0.916, 9.347, 7.982], [10.215, 3.148, 12.719], [5.73, 2.558, 9.804], [8.762, 10.67, 14.506], [6.688, 1.162, 6.494], [1.645, 5.979, 10.942], [2.917, 7.122, 7.59], [8.029, 5.747, 11.694], [3.64, 2.797, 20.426], [1.325, 3.793, 19.79], [5.742, 5.106, 17.448], [6.545, 0.636, 24.534], [7.511, 5.906, 16.733], [3.926, 7.124, 15.803], [8.475, 6.412, 22.894], [3.738, 5.455, 19.583], [0.076, 9.285, 19.476], [9.739, 4.372, 22.152], [9.042, 5.29, 15.252], [9.311, 7.814, 18.873], [1.794, 10.229, 16.203], [4.639, 7.407, 18.328], [2.419, 2.02, 19.009], [3.72, 5.57, 17.539], [-0.01, 2.719, 21.328], [5.073, 6.212, 23.403], [5.171, 9.9, 18.273], [5.432, 2.654, 21.441], [2.218, 10.693, 18.153], [3.386, 9.803, 23.362], [6.706, 10.41, 19.637], [10.155, 6.286, 21.643], [7.412, 7.99, 22.187], [6.222, 4.292, 19.946], [3.495, 3.411, 17.684], [0.553, 4.621, 16.692], [6.458, 5.213, 24.377], [1.97, 6.634, 17.06], [0.178, 7.913, 22.657], [5.305, 10.254, 23.343], [3.42, 9.221, 19.183], [6.345, 8.662, 20.512], [7.219, 3.078, 22.444], [6.048, 6.436, 21.656], [8.951, 7.883, 20.844], [3.052, 8.177, 20.832], [1.797, 2.875, 22.278], [10.171, 5.999, 19.534], [2.55, 0.947, 22.106], [5.871, 8.282, 23.514], [8.204, 9.41, 18.121], [9.756, 0.689, 18.608], [0.898, 1.199, 20.209], [6.191, 0.668, 21.726], [4.431, 4.499, 22.38], [8.589, 10.751, 20.203], [3.319, 6.943, 23.905], [2.802, 4.535, 21.21], [6.757, 10.178, 16.04], [6.61, 3.216, 18.274], [8.354, 9.669, 22.805], [9.698, 1.204, 22.249], [9.402, 7.266, 16.886], [8.71, 2.799, 24.483], [10.322, 10.143, 16.784], [1.646, 6.038, 21.871], [4.266, 1.689, 22.93], [10.186, 4.177, 18.556], [5.453, 2.348, 16.574], [7.988, 1.328, 23.364], [3.416, 0.354, 20.358], [10.001, 9.727, 21.54], [8.112, 4.455, 23.578], [9.311, 2.771, 19.666], [7.913, 1.585, 17.612], [3.409, 4.416, 15.552], [2.269, 8.071, 22.661], [1.264, 10.002, 22.41], [7.264, 1.648, 15.578], [5.778, 6.299, 19.693], [3.037, 5.168, 14.397], [6.835, 7.673, 16.0], [5.589, 6.644, 11.845], [4.139, 10.197, 15.051], [2.67, 7.662, 16.264], [0.811, 2.887, 15.755], [8.558, 3.992, 15.234], [9.237, 2.766, 15.422], [8.475, 9.142, 16.055], [6.23, 1.158, 13.961], [1.604, 8.243, 15.386], [7.214, 3.881, 15.475], [5.989, 1.823, 19.565], [7.475, 6.751, 18.649], [9.949, 1.563, 12.475], [4.03, 2.313, 14.43], [0.91, 7.083, 11.284], [2.507, 1.793, 16.189], [5.159, 8.856, 16.477], [0.443, 2.257, 17.739], [3.848, 5.275, 13.312], [0.409, 6.46, 15.585]]}, "run_times": ["melt and quench of 2 cells with the learned potential PET-MAD, 64 runs (166 atoms): 2,030 to 6,661 s each on 4 vCPUs (AMD EPYC, Intel Xeon).", "r²SCAN relaxation, 127 runs (166 atoms): 93 to 760 s each on 16 vCPUs (AMD EPYC, Intel Xeon).", "HSE06 single point, 4 runs (166 atoms): 392 to 608 s each on 16 vCPUs (AMD EPYC)."]}